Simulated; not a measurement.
{"formula": "La3GeS6", "space_group": "Cmc2_1", "property": "band gap", "method": {"name": "HSE06, without phonons or spin–orbit coupling", "program": "dft", "known_error": "We have no test on such magnets, and in our tests on 44 magnetic insulators of 3d metals HSE06 missed the measured gap by 0.7 eV on average."}, "notes": ["Coordinates of k are in the reciprocal axes of the conventional cell.", "The remaining notes are on the crystal's structure and ground state.", "r²SCAN+rVV10 can choose the wrong magnetic order, or give one to a crystal that really has none."], "structure": {"cell": {"a": 11.094, "b": 13.845, "c": 6.865}, "sites": [["La", "4a", 0, 0.1036, 0], ["La", "8b", 0.1861, 0.3989, 0.0681], ["Ge", "4a", 0, 0.3072, 0.6152], ["S", "4a", 0, 0.2814, 0.2546], ["S", "4a", 0, 0.4636, 0.7649], ["S", "8b", 0.1608, 0.0218, 0.2846], ["S", "8b", 0.1613, 0.2394, 0.7775]], "relaxed_in": "r²SCAN+rVV10", "starting_structure": "a calculated one from the Alexandria database"}, "values": {"band_gap_eV": 0.59, "gap_type": "indirect", "valence_top_at": "zone-boundary point k = (0.5, 0.5, 0)", "conduction_bottom_at": "zone-boundary point k = (0, 0, 0.5)", "least_direct_gap_eV": 0.8, "least_direct_gap_at": "zone-boundary point k = (0, 0, 0.5)", "sizes_of_the_largest_moments_within_atomic_spheres_μB": {"Ge": 0.15, "S": 0.14}}, "ground_state": {"method": "r²SCAN+rVV10", "program": "dft", "energy_above_hull_meV_per_atom": 98, "band_gap_eV": 0.23, "magnetic_order": "antiferromagnetic"}, "run_times": {"this_property": ["HSE06 single point with band energies, 4 runs (20 atoms, 3×3×3 k-mesh, spin-polarised): from 2.7 min (bands at 5 k-points) to 5.0 min (bands at 14 k-points) on 16 vCPUs (AMD EPYC), summing to 14 min."]}}